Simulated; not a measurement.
{"formula": "LiLa4CoO8", "space_group": "Cmmm", "property": "electronic permittivity and Born charges", "method": {"name": "HSE06 perturbation theory, with the ions held, on the structure from r²SCAN+U (U = 2.3 eV on Co), in its magnetic order and averaged over that order's domains", "program": "dft", "known_error": "In our tests of HSE06 on 15 magnetic insulators, beside four in which it gave no value or didn't finish, the electronic permittivity was typically 6% from the measured one, and no crystal's mean error was much over 10%, except in two compounds of Eu, whose values were 20 and 51% too high."}, "notes": ["The indices and the reflectance, at normal incidence, hold well below the gap and above the vibrations, and the polarisability is by Clausius and Mossotti's relation. A single permittivity is a mean over directions, and the single index and the reflectance follow from the mean electronic permittivity. The principal indices are listed lowest first, and the birefringence is their spread.", "Tensors have x along a and y in the plane of a and b, and a Born tensor is that of the atom at its site's listed position, with a row for each direction of the field. An element's sites are numbered in the structure's order.", "The structure's stability wasn't tested in HSE06.", "The remaining notes are on the crystal's structure and ground state.", "In our tests on oxides, the gap in r²SCAN with a U missed measured ones by 0.5 eV on average, and was about as often too wide as too narrow.", "r²SCAN+U can choose the wrong magnetic order, or give one to a crystal that really has none."], "values": {"electronic_permittivity": 4.65, "refractive_index": 2.16, "principal_refractive_indices": [2.146, 2.152, 2.172], "birefringence": 0.026, "reflectance_below_the_gap": 0.134, "electronic_polarisability_Å3_per_formula_unit": 23.9, "electronic_permittivity_tensor": [[4.63, 0, 0], [0, 4.72, 0], [0, 0, 4.6]], "born_charges_e": [{"site": "Li", "mean": 1.34, "tensor": [[1.46, 0, 0], [0, 1.09, 0], [0, 0, 1.47]]}, {"site": "La1", "mean": 4.07, "tensor": [[3.44, 0, 0], [0, 4.59, 0], [0, 0, 4.16]]}, {"site": "La2", "mean": 4.13, "tensor": [[4.24, 0, 0], [0, 4.66, 0], [0, 0, 3.48]]}, {"site": "Co", "mean": 2.42, "tensor": [[2.77, 0, 0], [0, 1.79, 0], [0, 0, 2.7]]}, {"site": "O1", "mean": -2.67, "tensor": [[-2.6, 0, 0], [0, -2.82, 0], [0, 0, -2.57]]}, {"site": "O2", "mean": -2.62, "tensor": [[-2.32, 0, 0], [0, -3.2, 0], [0, 0, -2.34]]}, {"site": "O3", "mean": -2.39, "tensor": [[-2.44, 0, -0.1], [0, -2.33, 0], [-0.1, 0, -2.41]]}]}, "structure": {"cell": {"a": 5.301, "b": 12.978, "c": 5.304}, "sites": [["Li", "2a", 0, 0, 0], ["La", "4i", 0, 0.3619, 0], ["La", "4j", 0, 0.1373, 0.5], ["Co", "2c", 0.5, 0, 0.5], ["O", "4i", 0, 0.1804, 0], ["O", "4j", 0, 0.3212, 0.5], ["O", "8o", 0.2546, 0, 0.2556]], "relaxed_in": "r²SCAN+U (U = 2.3 eV on Co)", "starting_structure": "a calculated one from the Materials Project"}, "ground_state": {"method": "r²SCAN+U", "program": "dft", "energy_above_hull_meV_per_atom": 0, "magnetic_order": "antiferromagnetic"}, "run_times": {"this_property": ["HSE06 single point (28 atoms, 12 k-points, spin-polarised): 21 min on 16 vCPUs (Intel Xeon).", "HSE06 DFPT permittivity and Born charges with their ground state (28 atoms, 12 k-points, further k-points of its own for the field's response, spin-polarised): 6.2 min on 32 vCPUs (Intel Xeon).", "Together these used 8.9 vCPU-hours."]}}